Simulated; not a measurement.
{"series": "Planar faults in hcp Ru", "what_changes": "the fault or slip", "about": "These values are gathered from the members' own records, and the series may have further members that aren't given here. A pair of members is compared in the methods that have both. The methods disagree on it if two put it in opposite orders, each by more than any stated margin, and it's otherwise too close to tell if one is within that margin. Signs are counted likewise. A percentage is null where the mean size is within the margin. Agreement between methods doesn't show that they're right.", "quantities": [{"quantity": "the fault's energy, in mJ/m²", "methods_and_checks": [{"for": ["I1 stacking fault on (0 0 0 1)", "I2 stacking fault on (0 0 0 1)", "I3 (T2) stacking fault on (0 0 0 1)", "extrinsic stacking fault on (0 0 0 1)", "inclusion of four cubically stacked layers on (0 0 0 1)"], "about": "r²SCAN relaxed a member in the DFT code, with plane waves and PAW, and any other functional is a single point on that structure, scaled to its own volume but for HSE06 and TASK. Against measured intrinsic faults in eight fcc metals, three of them from compilations, the median error was 7% (11 mJ/m²) in r²SCAN, 9% in PBEsol and 21% in RPBE. Other stackings weren't checked, nor any hcp metal but Co."}, {"for": ["coherent twin boundary on (1 0 -1 1)", "coherent twin boundary on (1 0 -1 2)"], "about": "r²SCAN relaxed a member in the DFT code, with plane waves and PAW, and any other functional is a single point on that structure, scaled to its own volume but for HSE06 and TASK. Boundaries of this sort haven't been checked against measurements."}], "members": [{"member": "I1 stacking fault on (0 0 0 1)", "r2SCAN": 353.0, "PBEsol": 348.0, "RPBE": 311.0, "LDA": 359.0}, {"member": "I2 stacking fault on (0 0 0 1)", "r2SCAN": 661.0, "PBEsol": 651.0, "RPBE": 582.0, "LDA": 672.0}, {"member": "I3 (T2) stacking fault on (0 0 0 1)", "r2SCAN": 822.0, "PBEsol": 807.0, "RPBE": 720.0, "LDA": 835.0}, {"member": "coherent twin boundary on (1 0 -1 1)", "r2SCAN": 589.0, "PBEsol": 617.0, "RPBE": 533.0, "LDA": 640.0}, {"member": "coherent twin boundary on (1 0 -1 2)", "r2SCAN": 981.0, "PBEsol": 1028.0, "RPBE": 887.0, "LDA": 1066.0}, {"member": "extrinsic stacking fault on (0 0 0 1)", "r2SCAN": 1028.0, "PBEsol": 1006.0, "RPBE": 904.0, "LDA": 1039.0}, {"member": "inclusion of four cubically stacked layers on (0 0 0 1)", "r2SCAN": 1347.0, "PBEsol": 1318.0, "RPBE": 1183.0, "LDA": 1361.0}], "agreement": {"margin": 2.0, "all methods": {"on_each_member's_sign": {"agree": 7, "disagree": 0}, "on_each_pair's_order": {"agree": 20, "disagree": 1}}, "PBEsol against r2SCAN": {"on_each_member's_sign": {"agree": 7, "disagree": 0}, "on_each_pair's_order": {"agree": 20, "disagree": 1}, "mean_difference": -0.857, "mean_absolute_difference_as_percent_of_the_mean_size": 2.7, "mean_absolute_difference_in_changes_between_members_as_percent_of_their_mean_size": 8.1}, "RPBE against r2SCAN": {"on_each_member's_sign": {"agree": 7, "disagree": 0}, "on_each_pair's_order": {"agree": 21, "disagree": 0}, "mean_difference": -94.4, "mean_absolute_difference_as_percent_of_the_mean_size": 11.4, "mean_absolute_difference_in_changes_between_members_as_percent_of_their_mean_size": 12.6}, "LDA against r2SCAN": {"on_each_member's_sign": {"agree": 7, "disagree": 0}, "on_each_pair's_order": {"agree": 20, "disagree": 1}, "mean_difference": 27.3, "mean_absolute_difference_as_percent_of_the_mean_size": 3.3, "mean_absolute_difference_in_changes_between_members_as_percent_of_their_mean_size": 7.7}}}]}